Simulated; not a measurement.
{"formula": "U4As3N4", "space_group": "Amm2", "property": "plasma frequency and Fermi velocity", "method": {"name": "r²SCAN", "program": "The DFT code and BoltzTraP2 26.3.1", "known_error": "In our tests on 28 metals, its plasma frequencies missed the measured ones by 13% in the median and were mostly too high, most of all in the magnets Fe and FeSn, at 1.7 and 2.6 times the measured."}, "notes": ["BoltzTraP2 interpolated the bands from 490 irreducible k-points. The sums over the Fermi surface are at 300 K, without spin–orbit coupling. The plasma frequency is Drude's, unscreened. All electrons are taken to have one mean free path λ, which isn't calculated. Correlations that make electrons heavier are left out.", "In reality an actinide's 5f bands are much changed by spin–orbit coupling and by correlation, which are left out, so these figures are only a rough guide wherever those bands reach the Fermi level.", "These are the figures of the magnetic order that is given, and can change much with that order.", "The remaining notes are on the crystal's structure and ground state.", "A partly filled 5f shell has several states in r²SCAN, and a calculation can end in one that is up to 0.1 eV per atom above the lowest, with another gap and another ranking of the magnetic orders. In our tests, r²SCAN's volumes for metals with moments on uranium ran from 4% too small to 7% too large. In our tests against measurement, r²SCAN bound U₂N₃ too strongly, by 0.12 to 0.15 eV per atom, though it had UN's formation energy right.", "DFT can miss strong correlation in the 5f bands of uranium, so the real states at the Fermi level may be quite different.", "r²SCAN can give a metal moments that are too large, or that the real one lacks, and can choose the wrong order."], "caution": "Some of these results are doubtful; see the notes after them.", "values": {"plasma_frequency_eV": 2.41, "rms_fermi_velocity_1e5_m_per_s": 2.79, "resistivity_times_mean_free_path_1e-16_ohm_m2": 38.0, "lowest_plasma_frequency_eV": 0.93, "highest_plasma_frequency_eV": 3.92, "resistivity_times_mean_free_path_along_best_axis_1e-16_ohm_m2": 20.3, "resistivity_times_mean_free_path_along_worst_axis_1e-16_ohm_m2": 77.3, "spin_polarisation_of_current_percent": -64}, "structure": {"cell": {"a": 7.905, "b": 3.88, "c": 12.553}, "sites": [["U", "2a", 0, 0, 0], ["U", "2b", 0.5, 0, 0.0112], ["U", "4c", 0.24, 0, 0.6875], ["As", "2a", 0, 0, 0.3177], ["As", "4c", 0.328, 0, 0.3616], ["N", "2a", 0, 0, 0.5905], ["N", "2b", 0.5, 0, 0.6109], ["N", "4c", 0.2483, 0, 0.0952]], "relaxed_in": "r²SCAN", "starting_structure": "a guess, made by putting other elements into another crystal's structure, and relaxing or resizing it with learned potentials"}, "ground_state": {"method": "r²SCAN", "program": "dft", "energy_above_hull_meV_per_atom": 0, "magnetic_order": "ferromagnetic"}, "notes_on_the_results": {"notes": ["The plasma frequency is 3.92 eV along a, 1.07 along b and 0.93 along c, with a root mean square of 2.41.", "The resistivity times λ is 20.3 × 10⁻¹⁶ Ω m² along a, 59.8 along b and 77.3 along c, with a harmonic mean of 38.0.", "The mean plasma frequency is 1.02 eV for the majority spin and 2.18 eV for the minority spin, which add in squares. In these sums the two spins have 0.46 and 0.04 states per eV and atom, with root-mean-square velocities of 1.23 and 9.13 × 10⁵ m/s. With one relaxation time, the current's spin polarisation is 64%, in favour of the minority spin.", "Its free electrons move almost only along one direction. Such a metal often opens a gap by a Peierls distortion, which needs a larger cell or less symmetry than the relaxation allows.", "The remaining notes are on the crystal's structure and ground state.", "The ground state's moments on uranium are the spins alone, without the orbital moments that spin–orbit coupling brings. The real moments on uranium, and their order, may be quite different, and in many such metals they vanish.", "Spin–orbit coupling takes the ground state's density of states at the Fermi level from 0.51 to 0.70 per eV per atom. So large a change may come from a sharp peak, and is then unreliable."]}, "run_times": {"this_property": ["r²SCAN single point with band energies, 5 runs (11 atoms, 640 k-points, spin-polarised): from 70 s (bands at 201 k-points) to 1.9 min (bands at 320 k-points) on 16 vCPUs (Intel Xeon), summing to 7.5 min.", "BoltzTraP2, band interpolation and Boltzmann transport, 3 runs (11 atoms, 15 bands): from 7 s (81 irreducible k-points) to 8 s (490 irreducible k-points) on 4 vCPUs (AMD EPYC), summing to 22 s.", "Together these used 2.0 vCPU-hours."]}}